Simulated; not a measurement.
{"formula": "EuIn", "space_group": "P4/mmm", "property": "Bader charges", "method": {"name": "r²SCAN, with Bader's analysis of the density", "program": "our DFT code", "known_error": "In our tests on over 100 crystals, our DFT code's and VASP's mean charges of an element differed by 0.01 e in the median, and by about 0.3 e at most, in perchlorates, where our DFT code's match a calculation with all the electrons."}, "notes": ["A Bader charge is not an oxidation state: in a salt it's usually smaller, and in an alloy it also counts how the atoms share the space.", "Our own script averages the atoms' charges, and gives any maximum of the density on a bond between two like atoms of a non-metal or metalloid to those atoms.", "Electrons between the atoms, as in an electride, count as an atom's unless the density has a maximum there.", "The remaining notes are on the crystal's structure and ground state.", "r²SCAN puts Eu's filled 4f levels too high, which narrows the gap of a compound of divalent Eu or closes it, and its volume can be 5% too small.", "r²SCAN can choose the wrong magnetic order in a metal."], "structure": {"cell": {"a": 3.967, "c": 3.884}, "sites": [["Eu", "1a", 0, 0, 0], ["In", "1d", 0.5, 0.5, 0.5]], "relaxed_in": "r²SCAN", "starting_structure": "a calculated one from the Materials Project"}, "values": {"mean_charges_e": {"Eu": 1.16, "In": -1.16}, "mean_basin_volumes_Å3": {"Eu": 23.1, "In": 38.0}}, "ground_state": {"method": "r²SCAN", "program": "our DFT code", "energy_above_hull_meV_per_atom": 15, "magnetic_order": "antiferromagnetic"}, "notes_on_the_results": {"notes": ["The remaining notes are on the crystal's structure and ground state.", "The crystal's structure is within 0.1 Å of space group Pm-3m.", "The crystal lies 15 meV per atom above another structure of this formula, one built by analogy with a form of CaIn, in space group I4/mmm.", "The starting and relaxed structures are both distorted forms of one more symmetric crystal, but about different axes of it. The given structure, and any values by direction, are those of one domain of that distortion. A mixture of domains, or warmth, could average the distortion out."]}, "run_times": {"this_property": ["Our DFT code, r²SCAN single point with Bader charges (4 atoms, 1,728 k-points, spin-polarised): 1.9 min on 4 vCPUs (AMD EPYC)."]}}